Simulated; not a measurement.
{"material": "A free film of rock salt (Fm-3m) MgO with (100) faces, 7 layers of cations thick, in a 3×3 cell, at its crystal's own lattice, bare", "series": [], "method": "Plane-wave PAW DFT in VASP 6.6.1, with static nuclei and a 600 eV cutoff, on a neutral periodic film of Mg63O63 with 14 Å of vacuum and a dipole correction. It was cut from the crystal's r²SCAN+rVV10 structure (indexed on a cell of 4.187, 4.187 and 4.187 Å at 90.0°, 90.0° and 90.0°), with a face of 8.882 × 8.882 Å at 90.0°. Energies are on a 1×2 k-mesh that is shifted off Γ. Levels are on a 2×2 one with Γ, which can miss a band's edge, and so are HSE06's energies, as differences from r²SCAN+rVV10's. One-shot HSE06 is HSE06's energy and levels on r²SCAN+rVV10's orbitals, without self-consistency. There is no vibrational energy, substrate or electrode. The learned potential PET-MAD, with an electrostatic term of ours, relaxed 345 arrangements of a face on 1 cut between the layers of cations, with the inside held, and then 14 whole films. With its steps, r²SCAN+rVV10 relaxed 1 structure. No larger cell was searched, and no other phase unless the film fell into it. Every atom was free, with no symmetry. The other functionals' values are single points on that structure and on its crystal's. By our own marks, a film keeps its phase if at most a twentieth of its middle layers' bonds break, as few are new, and as vectors they lie within 0.35 Å of the crystal's on average. A bond that moves by over 1.2 Å counts as broken.", "known_errors": ["r²SCAN+rVV10's bare surface energies, as means over Wulff shapes, against 17 measured on oxides, nearly all by calorimetry on powders: 28% off on average (our mark is 25%), and 7 are too large in size; the changes between them are 79% off (mark 50%), and 37 of 49 go the right way. This missed our marks. The measurements disagree too: monoclinic ZrO2 has 3.45 J/m² by its heat of solution (Radha et al., 2009), and 1.93 by that of adsorbing water (Drazin and Castro, 2015).", "r²SCAN+rVV10's shifts of the outer atoms, against 18 from diffraction on TiO2, Al2O3, MgO and ZnO: 64% off on average (our mark is 40%), and 12 are too large in size; 16 of 18 have the right sign. This missed our marks.", "The crystals' ionisation energies in HSE06, one-shot or self-consistent, against 9 from photoemission on oxides and GaN: 7% off on average (our mark is 10%), and 3 are too large in size; the changes between them are 71% off (mark 50%), and 24 of 27 go the right way. This missed our marks.", "A search with twice the effort, from another seed, found a lower form, by over 0.02 J/m², in 0 of 40 bare films that keep their phase. The largest gain was 0.00 J/m², or 0% of their mean surface energy.", "The records give the forms so found, but a film with no such start may have missed as much.", "In PBEsol, Quantum ESPRESSO's energies for each area differ from VASP's by 1.1% on average, in 82 of our bare films.", "On average over the 12 of our bare MgO films that had both, one-shot HSE06 differs from self-consistent HSE06 by 0.3% in the energy for each area, +0.18 eV (+3.1%) in the ionisation energy and +0.05 eV (+1.3%) in the gap."], "thickness_at_the_crystal's_density_nm": 1.47, "r²SCAN+rVV10_phase": "Of the 270 bonds that its middle has as cut, it has broken 0, and it has made 0 new. As vectors they lie 0.00 Å from the crystal's. The coordination there is 6.0. So it keeps its phase.", "energies": {"about": "The film's energy over that of its crystal, for the area of its two faces, so it's their mean.", "surface_energy_J_per_m2": {"r²SCAN+rVV10": 1.282, "r²SCAN": 1.095, "PBEsol": 0.997, "LDA": 1.198, "one-shot HSE06": 0.978, "spread_as_percent_of_the_main_value": 24}, "the_compound's_usual_phase": "rock salt (Fm-3m)", "the_film's_energy_over_that_phase's_crystal_meV_per_cation": {"r²SCAN+rVV10": 200.5, "r²SCAN": 171.2, "PBEsol": 155.9, "LDA": 187.2, "one-shot HSE06": 152.9}}, "r²SCAN+rVV10_stress": {"about": "The film's stress beyond its crystal's, as the mean of its two faces. It's positive where a face would shrink, and x is along the cell's first axis.", "surface_stress_N_per_m": {"xx": 3.58, "yy": 3.58, "xy": 0.0}}, "levels_eV": {"the_top's_vacuum_over_the_bottom's": {"r²SCAN+rVV10": 0.0, "r²SCAN": 0.0, "PBEsol": 0.0, "LDA": 0.0}, "about_the_edges": "Against the vacuum beside each face. The film's own edges are its last filled and first empty levels, wherever in the film they lie. The crystal's edges are those of the bulk, placed by the mean potential at the middle layers' cations, so they leave out surface states and confinement.", "the_film's_own_edges": {"r²SCAN+rVV10": {"top": {"ionisation_energy": 5.47, "electron_affinity": 1.21}, "bottom": {"ionisation_energy": 5.47, "electron_affinity": 1.21}, "gap": 4.25}, "one-shot HSE06": {"top": {"ionisation_energy": 6.25, "electron_affinity": 1.16}, "bottom": {"ionisation_energy": 6.25, "electron_affinity": 1.16}, "gap": 5.09}}, "the_crystal's_edges": {"r²SCAN+rVV10": {"top": {"ionisation_energy": 5.46, "electron_affinity": -0.29}, "bottom": {"ionisation_energy": 5.46, "electron_affinity": -0.29}, "gap": 5.75}, "one-shot HSE06": {"top": {"ionisation_energy": 6.24, "electron_affinity": -0.36}, "bottom": {"ionisation_energy": 6.24, "electron_affinity": -0.36}, "gap": 6.6}}}, "r²SCAN+rVV10_structure": {"about": "Coordinations are Hoppe's effective ones, with their weighted bond lengths. An anion's charge is Bader's, with its hydrogens'. A face's anions are those down to 1.2 Å under its outer layer of cations.", "space_group_within_0.05_A": "P4/mmm", "its_cut_leaves_two_like_faces": true, "the_crystal": {"coordination": 6.0, "bond_A": 2.093, "bader_charge_e": 1.67, "anions": ["9 O on 6 cations at 2.09 Å, -1.67 e"]}, "layers_of_cations_from_the_top": {"coordination": [5.0, 6.0, 6.0, 6.0, 6.0, 6.0, 5.0], "bond_A": [2.091, 2.098, 2.094, 2.094, 2.094, 2.098, 2.091]}, "spacings_between_them_A": [2.072, 2.101, 2.095, 2.095, 2.1, 2.072], "their_changes_from_the_crystal's_percent": [-1.0, 0.3, 0.1, 0.1, 0.3, -1.0], "each_face's_anions_and_any_foreign_ones_inside": {"top": ["9 O on 5 cations at 2.10 Å"], "bottom": ["9 O on 5 cations at 2.10 Å"]}, "cell_A": [[8.882, 0.0, 0.0], [0.0, 8.882, 0.0], [0.0, 0.0, 26.6]], "fractional_positions": {"O": "0.9999 0.6669 0.7372; 0.9999 0.0002 0.7372; 0.9999 0.3336 0.7372; 0.3332 0.6669 0.7372; 0.3332 0.0002 0.7372; 0.3332 0.3336 0.7372; 0.6666 0.6669 0.7372; 0.6666 0.0002 0.7372; 0.6666 0.3336 0.7372; 0.8332 0.8336 0.6575; 0.8332 0.1669 0.6575; 0.8332 0.5003 0.6575; 0.4999 0.8336 0.6575; 0.4999 0.1669 0.6575; 0.4999 0.5003 0.6575; 0.1665 0.8336 0.6575; 0.1665 0.1669 0.6575; 0.1665 0.5003 0.6575; 0.6665 0.6669 0.5788; 0.6665 0.0003 0.5788; 0.6665 0.3336 0.5788; 0.9998 0.6669 0.5788; 0.9998 0.0003 0.5788; 0.9998 0.3336 0.5788; 0.3332 0.6669 0.5788; 0.3332 0.0003 0.5788; 0.3332 0.3336 0.5788; 0.4998 0.5002 0.5000; 0.4998 0.8336 0.5000; 0.4998 0.1669 0.5000; 0.8332 0.5002 0.5000; 0.8332 0.8336 0.5000; 0.8332 0.1669 0.5000; 0.1665 0.5002 0.5000; 0.1665 0.8336 0.5000; 0.1665 0.1669 0.5000; 0.9998 0.6670 0.4212; 0.9998 0.0003 0.4212; 0.3331 0.3336 0.4212; 0.3331 0.6670 0.4212; 0.3331 0.0003 0.4212; 0.6664 0.3336 0.4212; 0.6664 0.6670 0.4212; 0.6664 0.0003 0.4212; 0.9998 0.3336 0.4212; 0.4997 0.5003 0.3425; 0.4997 0.8337 0.3425; 0.4997 0.1670 0.3425; 0.8331 0.5003 0.3425; 0.8331 0.8337 0.3425; 0.8331 0.1670 0.3425; 0.1664 0.5003 0.3425; 0.1664 0.8337 0.3425; 0.1664 0.1670 0.3425; 0.6664 0.3336 0.2628; 0.6664 0.6670 0.2628; 0.6664 0.0003 0.2628; 0.9997 0.3336 0.2628; 0.9997 0.6670 0.2628; 0.9997 0.0003 0.2628; 0.3330 0.3336 0.2628; 0.3330 0.6670 0.2628; 0.3330 0.0003 0.2628", "Mg": "0.8332 0.8336 0.7356; 0.8332 0.1669 0.7356; 0.8332 0.5002 0.7356; 0.1666 0.1669 0.7356; 0.4999 0.8336 0.7356; 0.4999 0.1669 0.7356; 0.4999 0.5002 0.7356; 0.1666 0.8336 0.7356; 0.1666 0.5002 0.7356; 0.6665 0.6669 0.6577; 0.6665 0.0002 0.6577; 0.6665 0.3336 0.6577; 0.9999 0.3336 0.6577; 0.3332 0.3336 0.6577; 0.9999 0.6669 0.6577; 0.9999 0.0002 0.6577; 0.3332 0.6669 0.6577; 0.3332 0.0002 0.6577; 0.4999 0.5003 0.5788; 0.4999 0.8336 0.5788; 0.4999 0.1669 0.5788; 0.8332 0.5003 0.5788; 0.8332 0.8336 0.5788; 0.8332 0.1669 0.5788; 0.1665 0.1669 0.5788; 0.1665 0.5003 0.5788; 0.1665 0.8336 0.5788; 0.3332 0.3336 0.5000; 0.3332 0.6669 0.5000; 0.3332 0.0003 0.5000; 0.6665 0.3336 0.5000; 0.6665 0.6669 0.5000; 0.6665 0.0003 0.5000; 0.9998 0.3336 0.5000; 0.9998 0.6669 0.5000; 0.9998 0.0003 0.5000; 0.1664 0.1669 0.4212; 0.1664 0.5003 0.4212; 0.1664 0.8336 0.4212; 0.4998 0.8336 0.4212; 0.8331 0.5003 0.4212; 0.8331 0.8336 0.4212; 0.4998 0.1669 0.4212; 0.4998 0.5003 0.4212; 0.8331 0.1669 0.4212; 0.9997 0.0003 0.3423; 0.9997 0.3336 0.3423; 0.9997 0.6670 0.3423; 0.3331 0.6670 0.3423; 0.6664 0.0003 0.3423; 0.3331 0.0003 0.3423; 0.3331 0.3336 0.3423; 0.6664 0.3336 0.3423; 0.6664 0.6670 0.3423; 0.8331 0.8336 0.2644; 0.8330 0.1670 0.2644; 0.8331 0.5003 0.2644; 0.1664 0.8336 0.2644; 0.1664 0.1670 0.2644; 0.1664 0.5003 0.2644; 0.4997 0.8336 0.2644; 0.4997 0.1670 0.2644; 0.4997 0.5003 0.2644"}}, "run_times": ["a crystal's r²SCAN+rVV10 relaxation in VASP, with steps from PET-MAD (2 atoms): 89 s on 8 vCPUs (AMD EPYC).", "a search of the faces with the learned potential PET-MAD, 4 runs (14 to 126 atoms): 60 to 1,015 s each on 16 vCPUs (AMD EPYC, Intel Xeon).", "a film's r²SCAN+rVV10 relaxation in VASP, with steps from PET-MAD (14 atoms): 267 s on 8 vCPUs (AMD EPYC).", "a film's r²SCAN+rVV10 relaxation in VASP, with steps from PET-MAD (126 atoms): 975 s on 32 vCPUs (AMD EPYC).", "a film's single points in VASP, in r²SCAN+rVV10, r²SCAN, PBEsol and the LDA, with Bader's charges by critic2 (126 atoms): 1,150 s on 32 vCPUs (Intel Xeon).", "a film's one-shot HSE06 single point in VASP, after one in r²SCAN+rVV10 (126 atoms): 1,776 s on 32 vCPUs (AMD EPYC).", "a crystal's single points in VASP, in r²SCAN+rVV10, r²SCAN, PBEsol and the LDA, with Bader's charges by critic2 (18 atoms): 185 s on 16 vCPUs (AMD EPYC).", "a crystal's one-shot HSE06 single point in VASP, after one in r²SCAN+rVV10 (18 atoms): 142 s on 16 vCPUs (AMD EPYC).", "a crystal's single points in VASP, in r²SCAN+rVV10, r²SCAN, PBEsol and the LDA, with Bader's charges by critic2 (2 atoms): 153 s on 8 vCPUs (AMD EPYC).", "a crystal's one-shot HSE06 single point in VASP, after one in r²SCAN+rVV10 (2 atoms): 71 s on 8 vCPUs (AMD EPYC)."]}